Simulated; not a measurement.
{"formula": "CaB4O6F2", "space_group": "P-1", "property": "effective masses", "method": {"name": "r²SCAN without spin–orbit coupling or phonons, as the bare bands' conductivity masses, averaged over each edge's carriers at 300 K", "program": "The DFT code and BoltzTraP2 26.3.1", "known_error": "We have no test on bands as narrow as its holes', whose masses depend strongly on the functional, and whose real carriers often hop as small polarons, while in our tests the electrons' masses of 12 semiconductors were 8% off HSE06's."}, "notes": ["A carrier's mass is the harmonic mean over directions.", "The distance to the next band is the least at one k-point, among the states within 0.1 eV of the edge.", "Values are capped at 50 mₑ. A heavier mass is only rough, and the interpolation's noise can make it far too light.", "Coordinates of k are in the reciprocal axes of the conventional cell.", "The remaining notes are on the crystal's structure and ground state.", "The gap in r²SCAN is typically 20 to 30% too narrow, by our tests."], "structure": {"cell": {"a": 6.465, "b": 6.485, "c": 8.766, "alpha": 98.56, "beta": 98.55, "gamma": 119.53}, "sites": [["Ca", "2i", 0.1298, 0.3847, 0.2566], ["B", "2i", 0.0101, 0.2506, 0.8174], ["B", "2i", 0.2738, 0.1205, 0.7223], ["B", "2i", 0.3367, 0.5108, 0.693], ["B", "2i", 0.4488, 0.0407, 0.2638], ["O", "2i", 0.0532, 0.0578, 0.7538], ["O", "2i", 0.1633, 0.4803, 0.7841], ["O", "2i", 0.2439, 0.8158, 0.2371], ["O", "2i", 0.3231, 0.9363, 0.7118], ["O", "2i", 0.4278, 0.3442, 0.7022], ["O", "2i", 0.4425, 0.2471, 0.266], ["F", "2i", 0.0607, 0.2832, 0.9904], ["F", "2i", 0.2138, 0.4548, 0.5237]], "relaxed_in": "r²SCAN", "starting_structure": "a calculated one from the Open Quantum Materials Database"}, "values": {"electron_mass_mₑ": 0.66, "electron_masses_by_direction_mₑ": {"at 4° from the normal to the ab plane": 0.52, "at 8° from a": 0.75, "at 14° from the normal to the ac plane": 0.79}, "electron_density_of_states_mass_mₑ": 0.67, "effective_density_of_conduction_states_at_300_K_per_cm3": 1.4e+19, "conduction_bottom_at": "Γ", "distance_to_the_next_conduction_band_eV": 1.38, "hole_mass_mₑ": 14, "hole_masses_by_direction_mₑ": {"along [110]": 5.0, "at 6° from [1−10]": "over 50", "at 6° from the normal to the ab plane": "over 50"}, "hole_density_of_states_mass_mₑ": 20, "effective_density_of_valence_states_at_300_K_per_cm3": 2.2e+21, "valence_top_at": "near k = (0.22, 0.23, −0.64)", "distance_to_the_next_valence_band_eV": 0.01}, "ground_state": {"method": "r²SCAN", "program": "dft", "energy_above_hull_meV_per_atom": 1, "magnetic_order": "none"}, "notes_on_the_results": {"notes": ["Holes, whose edge lies at a point near k = (0.22, 0.23, −0.64): 4.97 mₑ along [110], 68 at 6° from [1−10] and 160 at 6° from the normal to the ab plane, with a harmonic mean of 13.5. Their density-of-states mass, with all bands and valleys, is 19.8 mₑ. At the edge's own wavevector, the next band lies 0.05 eV lower. Among the states within 0.1 eV of the edge, that vertical distance falls to about 0.01 eV."]}, "run_times": {"this_property": ["r²SCAN single point with band energies, 6 runs (26 atoms, 48 k-points): from 8 s (bands at 1 k-point) to 32 s (bands at 320 k-points) on 16 vCPUs (AMD EPYC), summing to 1.9 min.", "BoltzTraP2, band interpolation and Boltzmann transport (26 atoms, 5 bands, 635 irreducible k-points): 9 s on 4 vCPUs (AMD EPYC).", "Together these used 31 vCPU-minutes."]}}